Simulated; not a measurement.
{"material": "amorphous Ca₀.₈Nb₀.₂O₁.₁₁N₀.₁₂ on 4H-SiC", "family": "amorphous insulators on GaN and silicon carbide", "design": {"channel": "4H-SiC", "host": "Ca", "guest": "Nb", "share": 0.2, "nitrogen": 0.1}, "what": "one periodic stack of amorphous Ca₀.₈Nb₀.₂O₁.₁₁N₀.₁₂ and 4H-SiC(0001), with two interfaces", "formula": "Ca36Nb9C120H24N7O60Si120", "method": "Quenched from the melt with the learned potential PET-MAD, and partly relaxed in r²SCAN with the channel's inner planes held. The barriers use this stack's line-up, HSE06 edges for the channel, and dielectric-dependent PBE0 edges for the vibrating glass. The channel is two mirrored halves, whose backs are capped with hydrogen and face each other across a gap.", "check_against_measurements": {"summary": "Barriers for holes were compared with 18 photoemission values from three groups, mostly of simple oxides on GaN. A change of insulator within one group's values was 0.63 eV off, against 1.03 eV for predicting no change, but among the metal oxides alone it was hardly better than predicting no change. Barriers for electrons failed the same check (1.6 eV off, no better than no change), and oxynitrides, the interface's own dipole and the other properties are unchecked.", "properties": {"barrier for holes": {"bar": "missed, with an error in a change of 0.63 eV, where 0.5 was allowed and predicting no change gives 1.03", "least_change_taken_as_resolved": "0.65 eV"}}, "failed": {"barrier for electrons": "an error in a change of 1.63 eV, against a bar of 0.50 and 1.60 for predicting no change"}}, "known_limit": "Against 12 measured cases on GaN and SiC, ten of this method's conduction edges were within about 0.8 eV, as often high as low. MgO's was about 3 eV too low, and that of an oxide of Al and Ti 1.5 eV too high. So a change in the barrier for electrons between insulators was no better than predicting none.", "caveats": ["By our own rule, a cell is partly crystallised if its cations' strongest Bragg peak is over half a perfect crystal's. Glassy ones have 0.15 to 0.4 of it, and some lie between.", "The hybrid's gaps of these glasses can miss those of real films by about 2 eV either way. Silica's is 9.9 eV against a measured 8.9 (Afanas'ev and Stesmans, 2000), and MgO's barriers on GaN are 2.3 eV for holes and 0.1 for electrons, against a measured 1.2 and 2.8 (Supardan and colleagues, 2019)."], "quench_ps": 13.8, "partly_crystallised": false, "strongest_bragg_peak_of_the_cations": 0.212, "barriers_ev": {"electrons": -0.855, "holes": 2.633}, "r2scan_gap_at_one_k_point_ev": 0.92, "largest_force_left_ev_angstrom": 0.114, "structure_from_learned_potential": {"lattice_angstrom": [[9.228, 5.328, 0.0], [-9.228, 5.328, 0.0], [0.0, 0.0, 51.363]], "sites_fractional": [["Si", 0.0003, 0.5006, 0.5338], ["Si", 0.1685, 0.8392, 0.5338], ["Si", 0.9974, 0.0027, 0.5338], ["Si", 0.1673, 0.3367, 0.5336], ["Si", 0.3289, 0.6634, 0.5322], ["Si", 0.3339, 0.1669, 0.5339], ["Si", 0.5046, 0.5051, 0.5337], ["Si", 0.6652, 0.8337, 0.5348], ["Si", 0.4992, 0.9981, 0.5343], ["Si", 0.668, 0.3352, 0.5356], ["Si", 0.8364, 0.6726, 0.5343], ["Si", 0.8335, 0.172, 0.5341], ["C", 0.1643, 0.6686, 0.5213], ["C", 0.3353, 0.0025, 0.5212], ["C", 0.1672, 0.1689, 0.522], ["C", 0.3345, 0.5, 0.5208], ["C", 0.498, 0.8314, 0.5216], ["C", 0.501, 0.3346, 0.5222], ["C", 0.6695, 0.6707, 0.5214], ["C", 0.831, 0.0022, 0.5218], ["C", 0.665, 0.1677, 0.5219], ["C", 0.8339, 0.5019, 0.5223], ["C", 0.0015, 0.8379, 0.5212], ["C", 0.0017, 0.3363, 0.5211], ["Si", 0.1657, 0.6669, 0.4846], ["Si", 0.3338, 0.0006, 0.4847], ["Si", 0.1668, 0.167, 0.4849], ["Si", 0.3336, 0.4998, 0.4844], ["Si", 0.5, 0.8331, 0.4848], ["Si", 0.5005, 0.3333, 0.4851], ["Si", 0.6673, 0.6677, 0.4848], ["Si", 0.8325, 0.0001, 0.485], ["Si", 0.6661, 0.167, 0.4851], ["Si", 0.8332, 0.5, 0.4851], ["Si", 0.0001, 0.8341, 0.4847], ["Si", 0.0001, 0.3338, 0.4846], ["C", 0.1667, 0.5, 0.4724], ["C", 0.3333, 0.8333, 0.4724], ["C", 0.1667, 1.0, 0.4724], ["C", 0.3333, 0.3333, 0.4724], ["C", 0.5, 0.6667, 0.4724], ["C", 0.5, 0.1667, 0.4724], ["C", 0.6667, 0.5, 0.4724], ["C", 0.8333, 0.8333, 0.4724], ["C", 0.6667, 1.0, 0.4724], ["C", 0.8333, 0.3333, 0.4724], ["C", 0.0, 0.6667, 0.4724], ["C", 0.0, 0.1667, 0.4724], ["Si", 0.1667, 0.5, 0.4355], ["Si", 0.3333, 0.8333, 0.4355], ["Si", 0.1667, 1.0, 0.4355], ["Si", 0.3333, 0.3333, 0.4355], ["Si", 0.5, 0.6667, 0.4355], ["Si", 0.5, 0.1667, 0.4355], ["Si", 0.6667, 0.5, 0.4355], ["Si", 0.8333, 0.8333, 0.4355], ["Si", 0.6667, 1.0, 0.4355], ["Si", 0.8333, 0.3333, 0.4355], ["Si", 0.0, 0.6667, 0.4355], ["Si", 0.0, 0.1667, 0.4355], ["C", 0.1667, 0.6667, 0.4232], ["C", 0.3333, 0.0, 0.4232], ["C", 0.1667, 0.1667, 0.4232], ["C", 0.3333, 0.5, 0.4232], ["C", 0.5, 0.8333, 0.4232], ["C", 0.5, 0.3333, 0.4232], ["C", 0.6667, 0.6667, 0.4232], ["C", 0.8333, 0.0, 0.4232], ["C", 0.6667, 0.1667, 0.4232], ["C", 0.8333, 0.5, 0.4232], ["C", 0.0, 0.8333, 0.4232], ["C", 0.0, 0.3333, 0.4232], ["Si", 0.1667, 0.6667, 0.3865], ["Si", 0.3333, 0.0, 0.3865], ["Si", 0.1667, 0.1667, 0.3865], ["Si", 0.3333, 0.5, 0.3865], ["Si", 0.5, 0.8333, 0.3865], ["Si", 0.5, 0.3333, 0.3865], ["Si", 0.6667, 0.6667, 0.3865], ["Si", 0.8333, 0.0, 0.3865], ["Si", 0.6667, 0.1667, 0.3865], ["Si", 0.8333, 0.5, 0.3865], ["Si", 0.0, 0.8333, 0.3865], ["Si", 0.0, 0.3333, 0.3865], ["C", 1.0, 0.5, 0.3743], ["C", 0.1667, 0.8333, 0.3743], ["C", 0.0, 0.0, 0.3743], ["C", 0.1667, 0.3333, 0.3743], ["C", 0.3333, 0.6667, 0.3743], ["C", 0.3333, 0.1667, 0.3743], ["C", 0.5, 0.5, 0.3743], ["C", 0.6667, 0.8333, 0.3743], ["C", 0.5, 1.0, 0.3743], ["C", 0.6667, 0.3333, 0.3743], ["C", 0.8333, 0.6667, 0.3743], ["C", 0.8333, 0.1667, 0.3743], ["Si", 1.0, 0.5, 0.3375], ["Si", 0.1667, 0.8333, 0.3375], ["Si", 0.0, 0.0, 0.3375], ["Si", 0.1667, 0.3333, 0.3375], ["Si", 0.3333, 0.6667, 0.3375], ["Si", 0.3333, 0.1667, 0.3375], ["Si", 0.5, 0.5, 0.3375], ["Si", 0.6667, 0.8333, 0.3375], ["Si", 0.5, 1.0, 0.3375], ["Si", 0.6667, 0.3333, 0.3375], ["Si", 0.8333, 0.6667, 0.3375], ["Si", 0.8333, 0.1667, 0.3375], ["C", 0.1667, 0.6667, 0.3252], ["C", 0.3333, 0.0, 0.3252], ["C", 0.1667, 0.1667, 0.3252], ["C", 0.3333, 0.5, 0.3252], ["C", 0.5, 0.8333, 0.3252], ["C", 0.5, 0.3333, 0.3252], ["C", 0.6667, 0.6667, 0.3252], ["C", 0.8333, 0.0, 0.3252], ["C", 0.6667, 0.1667, 0.3252], ["C", 0.8333, 0.5, 0.3252], ["C", 0.0, 0.8333, 0.3252], ["C", 0.0, 0.3333, 0.3252], ["H", 0.1667, 0.6667, 0.3043], ["H", 0.3333, 0.0, 0.3043], ["H", 0.1667, 0.1667, 0.3043], ["H", 0.3333, 0.5, 0.3043], ["H", 0.5, 0.8333, 0.3043], ["H", 0.5, 0.3333, 0.3043], ["H", 0.6667, 0.6667, 0.3043], ["H", 0.8333, 0.0, 0.3043], ["H", 0.6667, 0.1667, 0.3043], ["H", 0.8333, 0.5, 0.3043], ["H", 0.0, 0.8333, 0.3043], ["H", 0.0, 0.3333, 0.3043], ["Si", 0.9951, 0.4887, 0.9951], ["Si", 0.1658, 0.8319, 0.9985], ["Si", 0.0021, 0.0027, 0.9988], ["Si", 0.1677, 0.3347, 0.9998], ["Si", 0.3395, 0.6701, 0.9986], ["Si", 0.3325, 0.1686, 0.9994], ["Si", 0.4989, 0.4987, 0.0092], ["Si", 0.6658, 0.8366, 0.0002], ["Si", 0.4973, 0.0045, 0.9997], ["Si", 0.6698, 0.3382, 0.9978], ["Si", 0.829, 0.6679, 0.9989], ["Si", 0.832, 0.1635, 0.9997], ["C", 0.1656, 0.6621, 0.0095], ["C", 0.3294, 0.0002, 0.0121], ["C", 0.1674, 0.1684, 0.0123], ["C", 0.3332, 0.5023, 0.0132], ["C", 0.4999, 0.8372, 0.0122], ["C", 0.5018, 0.3325, 0.0127], ["C", 0.6652, 0.6684, 0.0132], ["C", 0.8339, 0.9988, 0.0124], ["C", 0.6669, 0.1703, 0.0116], ["C", 0.8351, 0.5026, 0.0105], ["C", 0.9986, 0.8327, 0.0111], ["C", 0.9991, 0.3312, 0.0117], ["Si", 0.1658, 0.6655, 0.0475], ["Si", 0.3318, 0.9993, 0.0486], ["Si", 0.166, 0.1662, 0.0487], ["Si", 0.3322, 0.5006, 0.05], ["Si", 0.4997, 0.8346, 0.0487], ["Si", 0.5006, 0.3319, 0.0498], ["Si", 0.6676, 0.668, 0.0501], ["Si", 0.8337, 0.0004, 0.0488], ["Si", 0.6672, 0.1678, 0.0484], ["Si", 0.8349, 0.5004, 0.0478], ["Si", 0.0003, 0.8331, 0.0483], ["Si", 0.9993, 0.333, 0.0483], ["C", 0.1667, 0.5, 0.0612], ["C", 0.3333, 0.8333, 0.0612], ["C", 0.1667, 1.0, 0.0612], ["C", 0.3333, 0.3333, 0.0612], ["C", 0.5, 0.6667, 0.0612], ["C", 0.5, 0.1667, 0.0612], ["C", 0.6667, 0.5, 0.0612], ["C", 0.8333, 0.8333, 0.0612], ["C", 0.6667, 1.0, 0.0612], ["C", 0.8333, 0.3333, 0.0612], ["C", 0.0, 0.6667, 0.0612], ["C", 0.0, 0.1667, 0.0612], ["Si", 0.1667, 0.5, 0.098], ["Si", 0.3333, 0.8333, 0.098], ["Si", 0.1667, 1.0, 0.098], ["Si", 0.3333, 0.3333, 0.098], ["Si", 0.5, 0.6667, 0.098], ["Si", 0.5, 0.1667, 0.098], ["Si", 0.6667, 0.5, 0.098], ["Si", 0.8333, 0.8333, 0.098], ["Si", 0.6667, 1.0, 0.098], ["Si", 0.8333, 0.3333, 0.098], ["Si", 0.0, 0.6667, 0.098], ["Si", 0.0, 0.1667, 0.098], ["C", 0.1667, 0.6667, 0.1103], ["C", 0.3333, 0.0, 0.1103], ["C", 0.1667, 0.1667, 0.1103], ["C", 0.3333, 0.5, 0.1103], ["C", 0.5, 0.8333, 0.1103], ["C", 0.5, 0.3333, 0.1103], ["C", 0.6667, 0.6667, 0.1103], ["C", 0.8333, 0.0, 0.1103], ["C", 0.6667, 0.1667, 0.1103], ["C", 0.8333, 0.5, 0.1103], ["C", 0.0, 0.8333, 0.1103], ["C", 0.0, 0.3333, 0.1103], ["Si", 0.1667, 0.6667, 0.1471], ["Si", 0.3333, 0.0, 0.1471], ["Si", 0.1667, 0.1667, 0.1471], ["Si", 0.3333, 0.5, 0.1471], ["Si", 0.5, 0.8333, 0.1471], ["Si", 0.5, 0.3333, 0.1471], ["Si", 0.6667, 0.6667, 0.1471], ["Si", 0.8333, 0.0, 0.1471], ["Si", 0.6667, 0.1667, 0.1471], ["Si", 0.8333, 0.5, 0.1471], ["Si", 0.0, 0.8333, 0.1471], ["Si", 0.0, 0.3333, 0.1471], ["C", 1.0, 0.5, 0.1592], ["C", 0.1667, 0.8333, 0.1592], ["C", 0.0, 0.0, 0.1592], ["C", 0.1667, 0.3333, 0.1592], ["C", 0.3333, 0.6667, 0.1592], ["C", 0.3333, 0.1667, 0.1592], ["C", 0.5, 0.5, 0.1592], ["C", 0.6667, 0.8333, 0.1592], ["C", 0.5, 1.0, 0.1592], ["C", 0.6667, 0.3333, 0.1592], ["C", 0.8333, 0.6667, 0.1592], ["C", 0.8333, 0.1667, 0.1592], ["Si", 1.0, 0.5, 0.1961], ["Si", 0.1667, 0.8333, 0.1961], ["Si", 0.0, 0.0, 0.1961], ["Si", 0.1667, 0.3333, 0.1961], ["Si", 0.3333, 0.6667, 0.1961], ["Si", 0.3333, 0.1667, 0.1961], ["Si", 0.5, 0.5, 0.1961], ["Si", 0.6667, 0.8333, 0.1961], ["Si", 0.5, 1.0, 0.1961], ["Si", 0.6667, 0.3333, 0.1961], ["Si", 0.8333, 0.6667, 0.1961], ["Si", 0.8333, 0.1667, 0.1961], ["C", 0.1667, 0.6667, 0.2084], ["C", 0.3333, 0.0, 0.2084], ["C", 0.1667, 0.1667, 0.2084], ["C", 0.3333, 0.5, 0.2084], ["C", 0.5, 0.8333, 0.2084], ["C", 0.5, 0.3333, 0.2084], ["C", 0.6667, 0.6667, 0.2084], ["C", 0.8333, 0.0, 0.2084], ["C", 0.6667, 0.1667, 0.2084], ["C", 0.8333, 0.5, 0.2084], ["C", 0.0, 0.8333, 0.2084], ["C", 0.0, 0.3333, 0.2084], ["H", 0.1667, 0.6667, 0.2292], ["H", 0.3333, 0.0, 0.2292], ["H", 0.1667, 0.1667, 0.2292], ["H", 0.3333, 0.5, 0.2292], ["H", 0.5, 0.8333, 0.2292], ["H", 0.5, 0.3333, 0.2292], ["H", 0.6667, 0.6667, 0.2292], ["H", 0.8333, 0.0, 0.2292], ["H", 0.6667, 0.1667, 0.2292], ["H", 0.8333, 0.5, 0.2292], ["H", 0.0, 0.8333, 0.2292], ["H", 0.0, 0.3333, 0.2292], ["O", 0.182, 0.5103, 0.8722], ["Ca", 0.521, 0.5861, 0.9492], ["Nb", 0.1866, 0.864, 0.9289], ["O", 0.8824, 0.8682, 0.6771], ["Ca", 0.2937, 0.6774, 0.7032], ["O", 0.7979, 0.6714, 0.9679], ["O", 0.6642, 0.3497, 0.9663], ["Ca", 0.3094, 0.3238, 0.7092], ["O", 0.6594, 0.8346, 0.5666], ["O", 0.108, 0.5817, 0.7647], ["O", 0.3695, 0.8741, 0.7374], ["O", 0.5225, 0.673, 0.6919], ["Ca", 0.4622, 0.7908, 0.8172], ["Nb", 0.1775, 0.5041, 0.5922], ["Ca", 0.6766, 0.0138, 0.881], ["N", 0.4482, 0.107, 0.6539], ["O", 0.3771, 0.6094, 0.7857], ["Ca", 0.9314, 0.3766, 0.8775], ["O", 0.2753, 0.8283, 0.8233], ["N", 0.8388, 0.1988, 0.5667], ["O", 0.4988, 0.3826, 0.7343], ["O", 0.8269, 0.1497, 0.9683], ["Ca", 0.243, 0.8209, 0.7782], ["Ca", 0.8402, 0.8603, 0.94], ["O", 0.779, 0.6409, 0.7175], ["Nb", 0.9109, 0.8728, 0.6411], ["O", 0.2743, 0.0604, 0.9187], ["Ca", 0.0043, 0.8265, 0.7093], ["N", 0.6813, 0.3418, 0.5695], ["O", 0.7333, 0.7187, 0.6319], ["O", 0.3068, 0.6429, 0.5639], ["Ca", 0.3574, 0.0672, 0.8198], ["N", 0.5461, 0.9821, 0.7865], ["O", 0.0492, 0.8331, 0.6278], ["O", 0.1976, 0.6649, 0.6111], ["Ca", 0.4687, 0.8015, 0.59], ["O", 0.7872, 0.1914, 0.8524], ["O", 0.493, 0.8208, 0.8606], ["O", 0.2968, 0.5093, 0.7313], ["Nb", 0.517, 0.3059, 0.6521], ["Ca", 0.4374, 0.6509, 0.8912], ["O", 0.1676, 0.8314, 0.9664], ["N", 0.2856, 0.7767, 0.914], ["O", 0.6222, 0.7598, 0.9175], ["O", 0.0189, 0.354, 0.6105], ["O", 0.1688, 0.5035, 0.6674], ["Ca", 1.0, 0.2738, 0.6499], ["Ca", 0.5251, 0.8777, 0.9416], ["O", 0.3353, 0.5156, 0.6108], ["Ca", 0.8609, 0.5536, 0.9413], ["O", 0.5099, 0.3412, 0.6166], ["Ca", 0.6968, 0.9143, 0.6958], ["Ca", 0.1917, 0.3259, 0.8876], ["Nb", 0.8562, 0.2599, 0.936], ["O", 0.3645, 0.6649, 0.9673], ["O", 0.5356, 0.8624, 0.6325], ["Ca", 0.5057, 0.1763, 0.9401], ["Ca", 0.2524, 0.747, 0.8656], ["O", 0.3481, 0.4491, 0.9177], ["Ca", 0.4963, 0.1442, 0.5923], ["Ca", 0.0778, 0.6387, 0.6502], ["N", 0.997, 0.2519, 0.9152], ["Ca", 0.1427, 0.9992, 0.5903], ["O", 0.1725, 0.8518, 0.5653], ["Ca", 0.1149, 0.0963, 0.7595], ["Ca", 0.3949, 0.5978, 0.6516], ["O", 0.3475, 0.189, 0.9684], ["Ca", 0.3504, 0.349, 0.5882], ["Ca", 0.8244, 0.0188, 0.5894], ["O", 0.1198, 0.2957, 0.7726], ["O", 0.1928, 0.3578, 0.969], ["Nb", 0.2184, 0.4934, 0.765], ["O", 0.0106, 0.0104, 0.9674], ["O", 0.6838, 0.4042, 0.6733], ["O", 0.173, 0.3516, 0.5658], ["O", 0.6891, 0.1653, 0.6169], ["O", 0.8462, 0.6817, 0.5657], ["O", 0.9932, 0.0089, 0.5656], ["Ca", 0.1887, 0.5192, 0.9394], ["O", 0.4876, 0.011, 0.9686], ["O", 0.3301, 0.1608, 0.5665], ["Ca", 0.3409, 0.9952, 0.6982], ["O", 0.9918, 0.7738, 0.9189], ["O", 0.6687, 0.0987, 0.9216], ["O", 0.0073, 0.4976, 0.5668], ["O", 0.18, 0.073, 0.7192], ["Ca", 0.686, 0.5463, 0.5947], ["Ca", 0.0145, 0.68, 0.5905], ["N", 0.9771, 0.4543, 0.9621], ["O", 0.1525, 0.776, 0.6883], ["Nb", 0.5635, 0.982, 0.7507], ["O", 0.4006, 0.3722, 0.6673], ["O", 0.4918, 0.9853, 0.5659], ["O", 0.8192, 0.3846, 0.9131], ["O", 0.6282, 0.1782, 0.74], ["O", 0.2537, 0.0423, 0.7814], ["O", 0.5564, 0.2554, 0.8074], ["O", 0.7763, 0.1058, 0.666], ["Ca", 0.7017, 0.4006, 0.7186], ["O", 0.9677, 0.0522, 0.6263], ["Ca", 0.1816, 0.1923, 0.943], ["Ca", 0.7188, 0.1972, 0.812], ["Ca", 0.4789, 0.2281, 0.7672], ["O", 0.5134, 0.512, 0.5651], ["O", 0.8595, 0.4947, 0.6147], ["Nb", 0.5897, 0.0314, 0.6509], ["Nb", 0.8202, 0.3236, 0.5911], ["Ca", 0.6847, 0.619, 0.6779], ["Ca", 0.5699, 0.6282, 0.7357], ["O", 0.6708, 0.8916, 0.7393], ["O", 0.6616, 0.8252, 0.969], ["O", 0.5033, 0.9312, 0.6829]]}, "structure_after_r2scan": {"lattice_angstrom": [[9.228, 5.328, 0.0], [-9.228, 5.328, 0.0], [0.0, 0.0, 51.363]], "sites_fractional": [["Si", 0.0004, 0.4991, 0.5334], ["Si", 0.1686, 0.8379, 0.5334], ["Si", 0.9972, 0.0005, 0.5337], ["Si", 0.1678, 0.3347, 0.5331], ["Si", 0.3291, 0.6617, 0.5317], ["Si", 0.3347, 0.1649, 0.5336], ["Si", 0.5055, 0.5044, 0.5334], ["Si", 0.6652, 0.8318, 0.5344], ["Si", 0.4989, 0.9965, 0.5342], ["Si", 0.6678, 0.3337, 0.5355], ["Si", 0.8364, 0.6709, 0.5341], ["Si", 0.8332, 0.1697, 0.5344], ["C", 0.1644, 0.6673, 0.5213], ["C", 0.3357, 0.001, 0.5211], ["C", 0.1675, 0.167, 0.5221], ["C", 0.3351, 0.4986, 0.5207], ["C", 0.498, 0.8304, 0.5216], ["C", 0.5013, 0.3336, 0.5223], ["C", 0.67, 0.6693, 0.5213], ["C", 0.8313, 0.0012, 0.522], ["C", 0.6652, 0.1664, 0.5222], ["C", 0.8339, 0.5004, 0.5223], ["C", 0.0011, 0.8362, 0.5212], ["C", 0.0013, 0.3342, 0.5214], ["Si", 0.1656, 0.6667, 0.4844], ["Si", 0.3339, 0.0004, 0.4846], ["Si", 0.1669, 0.1666, 0.4848], ["Si", 0.3338, 0.4994, 0.4843], ["Si", 0.4999, 0.8329, 0.4847], ["Si", 0.5005, 0.333, 0.485], ["Si", 0.6675, 0.6675, 0.4847], ["Si", 0.8326, 1.0, 0.485], ["Si", 0.6662, 0.1667, 0.4851], ["Si", 0.8331, 0.4997, 0.485], ["Si", 0.9999, 0.8338, 0.4847], ["Si", 1.0, 0.3333, 0.4845], ["C", 0.1667, 0.5, 0.4724], ["C", 0.3333, 0.8333, 0.4724], ["C", 0.1667, 1.0, 0.4724], ["C", 0.3333, 0.3333, 0.4724], ["C", 0.5, 0.6667, 0.4724], ["C", 0.5, 0.1667, 0.4724], ["C", 0.6667, 0.5, 0.4724], ["C", 0.8333, 0.8333, 0.4724], ["C", 0.6667, 1.0, 0.4724], ["C", 0.8333, 0.3333, 0.4724], ["C", 0.0, 0.6667, 0.4724], ["C", 0.0, 0.1667, 0.4724], ["Si", 0.1667, 0.5, 0.4355], ["Si", 0.3333, 0.8333, 0.4355], ["Si", 0.1667, 1.0, 0.4355], ["Si", 0.3333, 0.3333, 0.4355], ["Si", 0.5, 0.6667, 0.4355], ["Si", 0.5, 0.1667, 0.4355], ["Si", 0.6667, 0.5, 0.4355], ["Si", 0.8333, 0.8333, 0.4355], ["Si", 0.6667, 1.0, 0.4355], ["Si", 0.8333, 0.3333, 0.4355], ["Si", 0.0, 0.6667, 0.4355], ["Si", 0.0, 0.1667, 0.4355], ["C", 0.1667, 0.6667, 0.4232], ["C", 0.3333, 0.0, 0.4232], ["C", 0.1667, 0.1667, 0.4232], ["C", 0.3333, 0.5, 0.4232], ["C", 0.5, 0.8333, 0.4232], ["C", 0.5, 0.3333, 0.4232], ["C", 0.6667, 0.6667, 0.4232], ["C", 0.8333, 0.0, 0.4232], ["C", 0.6667, 0.1667, 0.4232], ["C", 0.8333, 0.5, 0.4232], ["C", 0.0, 0.8333, 0.4232], ["C", 0.0, 0.3333, 0.4232], ["Si", 0.1667, 0.6667, 0.3865], ["Si", 0.3333, 0.0, 0.3865], ["Si", 0.1667, 0.1667, 0.3865], ["Si", 0.3333, 0.5, 0.3865], ["Si", 0.5, 0.8333, 0.3865], ["Si", 0.5, 0.3333, 0.3865], ["Si", 0.6667, 0.6667, 0.3865], ["Si", 0.8333, 0.0, 0.3865], ["Si", 0.6667, 0.1667, 0.3865], ["Si", 0.8333, 0.5, 0.3865], ["Si", 0.0, 0.8333, 0.3865], ["Si", 0.0, 0.3333, 0.3865], ["C", 1.0, 0.5, 0.3743], ["C", 0.1667, 0.8333, 0.3743], ["C", 0.0, 0.0, 0.3743], ["C", 0.1667, 0.3333, 0.3743], ["C", 0.3333, 0.6667, 0.3743], ["C", 0.3333, 0.1667, 0.3743], ["C", 0.5, 0.5, 0.3743], ["C", 0.6667, 0.8333, 0.3743], ["C", 0.5, 1.0, 0.3743], ["C", 0.6667, 0.3333, 0.3743], ["C", 0.8333, 0.6667, 0.3743], ["C", 0.8333, 0.1667, 0.3743], ["Si", 1.0, 0.5, 0.3375], ["Si", 0.1667, 0.8333, 0.3375], ["Si", 0.0, 0.0, 0.3375], ["Si", 0.1667, 0.3333, 0.3375], ["Si", 0.3333, 0.6667, 0.3375], ["Si", 0.3333, 0.1667, 0.3375], ["Si", 0.5, 0.5, 0.3375], ["Si", 0.6667, 0.8333, 0.3375], ["Si", 0.5, 1.0, 0.3375], ["Si", 0.6667, 0.3333, 0.3375], ["Si", 0.8333, 0.6667, 0.3375], ["Si", 0.8333, 0.1667, 0.3375], ["C", 0.1667, 0.6667, 0.3252], ["C", 0.3333, 0.0, 0.3252], ["C", 0.1667, 0.1667, 0.3252], ["C", 0.3333, 0.5, 0.3252], ["C", 0.5, 0.8333, 0.3252], ["C", 0.5, 0.3333, 0.3252], ["C", 0.6667, 0.6667, 0.3252], ["C", 0.8333, 0.0, 0.3252], ["C", 0.6667, 0.1667, 0.3252], ["C", 0.8333, 0.5, 0.3252], ["C", 0.0, 0.8333, 0.3252], ["C", 0.0, 0.3333, 0.3252], ["H", 0.1667, 0.6667, 0.3043], ["H", 0.3333, 0.0, 0.3043], ["H", 0.1667, 0.1667, 0.3043], ["H", 0.3333, 0.5, 0.3043], ["H", 0.5, 0.8333, 0.3043], ["H", 0.5, 0.3333, 0.3043], ["H", 0.6667, 0.6667, 0.3043], ["H", 0.8333, 0.0, 0.3043], ["H", 0.6667, 0.1667, 0.3043], ["H", 0.8333, 0.5, 0.3043], ["H", 0.0, 0.8333, 0.3043], ["H", 0.0, 0.3333, 0.3043], ["Si", 0.9952, 0.4872, 0.9952], ["Si", 0.1653, 0.8308, 0.9985], ["Si", 0.0012, 0.0005, 0.9993], ["Si", 0.1682, 0.3345, 0.0001], ["Si", 0.3391, 0.6692, 0.9988], ["Si", 0.3325, 0.1667, 0.9999], ["Si", 0.4982, 0.4969, 0.0098], ["Si", 0.6649, 0.8354, 0.0002], ["Si", 0.4969, 0.0028, 0.9997], ["Si", 0.6694, 0.3366, 0.9978], ["Si", 0.8281, 0.6658, 0.9989], ["Si", 0.8318, 0.162, 1.0], ["C", 0.1654, 0.6614, 0.0093], ["C", 0.3291, 0.9984, 0.0121], ["C", 0.1671, 0.1673, 0.0122], ["C", 0.3332, 0.5017, 0.0133], ["C", 0.4997, 0.8362, 0.0122], ["C", 0.5017, 0.3314, 0.0126], ["C", 0.6647, 0.667, 0.013], ["C", 0.8333, 0.9974, 0.0124], ["C", 0.6666, 0.1689, 0.0114], ["C", 0.835, 0.5012, 0.0103], ["C", 0.9981, 0.8309, 0.0111], ["C", 0.9989, 0.3299, 0.0117], ["Si", 0.1659, 0.6654, 0.0475], ["Si", 0.3316, 0.9989, 0.0486], ["Si", 0.1658, 0.1659, 0.0487], ["Si", 0.3323, 0.5005, 0.0502], ["Si", 0.4997, 0.8345, 0.0487], ["Si", 0.5006, 0.3318, 0.0499], ["Si", 0.6673, 0.6677, 0.0501], ["Si", 0.8334, 0.0, 0.0488], ["Si", 0.6672, 0.1676, 0.0484], ["Si", 0.8349, 0.5001, 0.0478], ["Si", 0.0001, 0.8326, 0.0483], ["Si", 0.9992, 0.3326, 0.0484], ["C", 0.1667, 0.5, 0.0612], ["C", 0.3333, 0.8333, 0.0612], ["C", 0.1667, 1.0, 0.0612], ["C", 0.3333, 0.3333, 0.0612], ["C", 0.5, 0.6667, 0.0612], ["C", 0.5, 0.1667, 0.0612], ["C", 0.6667, 0.5, 0.0612], ["C", 0.8333, 0.8333, 0.0612], ["C", 0.6667, 1.0, 0.0612], ["C", 0.8333, 0.3333, 0.0612], ["C", 0.0, 0.6667, 0.0612], ["C", 0.0, 0.1667, 0.0612], ["Si", 0.1667, 0.5, 0.098], ["Si", 0.3333, 0.8333, 0.098], ["Si", 0.1667, 1.0, 0.098], ["Si", 0.3333, 0.3333, 0.098], ["Si", 0.5, 0.6667, 0.098], ["Si", 0.5, 0.1667, 0.098], ["Si", 0.6667, 0.5, 0.098], ["Si", 0.8333, 0.8333, 0.098], ["Si", 0.6667, 1.0, 0.098], ["Si", 0.8333, 0.3333, 0.098], ["Si", 0.0, 0.6667, 0.098], ["Si", 0.0, 0.1667, 0.098], ["C", 0.1667, 0.6667, 0.1103], ["C", 0.3333, 0.0, 0.1103], ["C", 0.1667, 0.1667, 0.1103], ["C", 0.3333, 0.5, 0.1103], ["C", 0.5, 0.8333, 0.1103], ["C", 0.5, 0.3333, 0.1103], ["C", 0.6667, 0.6667, 0.1103], ["C", 0.8333, 0.0, 0.1103], ["C", 0.6667, 0.1667, 0.1103], ["C", 0.8333, 0.5, 0.1103], ["C", 0.0, 0.8333, 0.1103], ["C", 0.0, 0.3333, 0.1103], ["Si", 0.1667, 0.6667, 0.1471], ["Si", 0.3333, 0.0, 0.1471], ["Si", 0.1667, 0.1667, 0.1471], ["Si", 0.3333, 0.5, 0.1471], ["Si", 0.5, 0.8333, 0.1471], ["Si", 0.5, 0.3333, 0.1471], ["Si", 0.6667, 0.6667, 0.1471], ["Si", 0.8333, 0.0, 0.1471], ["Si", 0.6667, 0.1667, 0.1471], ["Si", 0.8333, 0.5, 0.1471], ["Si", 0.0, 0.8333, 0.1471], ["Si", 0.0, 0.3333, 0.1471], ["C", 1.0, 0.5, 0.1592], ["C", 0.1667, 0.8333, 0.1592], ["C", 0.0, 0.0, 0.1592], ["C", 0.1667, 0.3333, 0.1592], ["C", 0.3333, 0.6667, 0.1592], ["C", 0.3333, 0.1667, 0.1592], ["C", 0.5, 0.5, 0.1592], ["C", 0.6667, 0.8333, 0.1592], ["C", 0.5, 1.0, 0.1592], ["C", 0.6667, 0.3333, 0.1592], ["C", 0.8333, 0.6667, 0.1592], ["C", 0.8333, 0.1667, 0.1592], ["Si", 1.0, 0.5, 0.1961], ["Si", 0.1667, 0.8333, 0.1961], ["Si", 0.0, 0.0, 0.1961], ["Si", 0.1667, 0.3333, 0.1961], ["Si", 0.3333, 0.6667, 0.1961], ["Si", 0.3333, 0.1667, 0.1961], ["Si", 0.5, 0.5, 0.1961], ["Si", 0.6667, 0.8333, 0.1961], ["Si", 0.5, 1.0, 0.1961], ["Si", 0.6667, 0.3333, 0.1961], ["Si", 0.8333, 0.6667, 0.1961], ["Si", 0.8333, 0.1667, 0.1961], ["C", 0.1667, 0.6667, 0.2084], ["C", 0.3333, 0.0, 0.2084], ["C", 0.1667, 0.1667, 0.2084], ["C", 0.3333, 0.5, 0.2084], ["C", 0.5, 0.8333, 0.2084], ["C", 0.5, 0.3333, 0.2084], ["C", 0.6667, 0.6667, 0.2084], ["C", 0.8333, 0.0, 0.2084], ["C", 0.6667, 0.1667, 0.2084], ["C", 0.8333, 0.5, 0.2084], ["C", 0.0, 0.8333, 0.2084], ["C", 0.0, 0.3333, 0.2084], ["H", 0.1667, 0.6667, 0.2292], ["H", 0.3333, 0.0, 0.2292], ["H", 0.1667, 0.1667, 0.2292], ["H", 0.3333, 0.5, 0.2292], ["H", 0.5, 0.8333, 0.2292], ["H", 0.5, 0.3333, 0.2292], ["H", 0.6667, 0.6667, 0.2292], ["H", 0.8333, 0.0, 0.2292], ["H", 0.6667, 0.1667, 0.2292], ["H", 0.8333, 0.5, 0.2292], ["H", 0.0, 0.8333, 0.2292], ["H", 0.0, 0.3333, 0.2292], ["O", 0.1961, 0.4845, 0.8729], ["Ca", 0.5228, 0.5825, 0.9523], ["Nb", 0.1796, 0.8647, 0.929], ["O", 0.8989, 0.8478, 0.6769], ["Ca", 0.3002, 0.6542, 0.6994], ["O", 0.7951, 0.6666, 0.9677], ["O", 0.6645, 0.3472, 0.966], ["Ca", 0.2836, 0.2677, 0.7151], ["O", 0.6585, 0.8315, 0.5662], ["O", 0.1088, 0.5366, 0.7613], ["O", 0.3664, 0.834, 0.7358], ["O", 0.5417, 0.6307, 0.6857], ["Ca", 0.4384, 0.7315, 0.8181], ["Nb", 0.1786, 0.4994, 0.5911], ["Ca", 0.6726, 0.9817, 0.8849], ["N", 0.4331, 0.0679, 0.6476], ["O", 0.3549, 0.5473, 0.7877], ["Ca", 0.9346, 0.3447, 0.8776], ["O", 0.2625, 0.7856, 0.8237], ["N", 0.8377, 0.1939, 0.5677], ["O", 0.4911, 0.3409, 0.7361], ["O", 0.8269, 0.1463, 0.9684], ["Ca", 0.242, 0.7743, 0.7774], ["Ca", 0.8394, 0.8596, 0.9409], ["O", 0.7832, 0.5946, 0.7146], ["Nb", 0.9319, 0.8716, 0.6407], ["O", 0.2664, 0.0616, 0.9178], ["Ca", 0.0073, 0.7841, 0.7085], ["N", 0.6822, 0.3404, 0.57], ["O", 0.759, 0.7207, 0.6299], ["O", 0.3063, 0.6377, 0.5633], ["Ca", 0.289, 0.0029, 0.8214], ["N", 0.5341, 0.9142, 0.7848], ["O", 0.0684, 0.833, 0.6272], ["O", 0.2073, 0.6677, 0.6089], ["Ca", 0.4666, 0.7958, 0.5893], ["O", 0.7789, 0.1527, 0.8545], ["O", 0.4962, 0.7918, 0.8599], ["O", 0.3249, 0.5049, 0.7292], ["Nb", 0.4717, 0.256, 0.6535], ["Ca", 0.4685, 0.6228, 0.8891], ["O", 0.164, 0.8291, 0.9662], ["N", 0.275, 0.7755, 0.9141], ["O", 0.6301, 0.7734, 0.9152], ["O", 0.021, 0.3591, 0.6116], ["O", 0.1704, 0.4781, 0.6671], ["Ca", 0.0031, 0.2551, 0.6493], ["Ca", 0.5191, 0.8713, 0.9419], ["O", 0.3308, 0.5045, 0.6108], ["Ca", 0.8598, 0.5485, 0.9411], ["O", 0.4954, 0.3454, 0.621], ["Ca", 0.695, 0.8793, 0.6908], ["Ca", 0.2024, 0.3049, 0.8914], ["Nb", 0.8604, 0.2579, 0.9365], ["O", 0.3643, 0.6632, 0.9673], ["O", 0.5865, 0.8818, 0.6275], ["Ca", 0.5037, 0.1728, 0.9409], ["Ca", 0.2578, 0.7175, 0.8684], ["O", 0.3649, 0.4461, 0.9192], ["Ca", 0.4974, 0.139, 0.5929], ["Ca", 0.0866, 0.6171, 0.6466], ["N", 0.0008, 0.2426, 0.9164], ["Ca", 0.1461, 0.9986, 0.5896], ["O", 0.173, 0.8503, 0.5649], ["Ca", 0.077, 0.0235, 0.7583], ["Ca", 0.3767, 0.5086, 0.6529], ["O", 0.3485, 0.1849, 0.9688], ["Ca", 0.3538, 0.3466, 0.587], ["Ca", 0.8215, 0.0068, 0.59], ["O", 0.1417, 0.253, 0.7587], ["O", 0.1964, 0.3603, 0.9693], ["Nb", 0.2255, 0.4566, 0.7612], ["O", 0.0084, 0.0058, 0.9678], ["O", 0.6315, 0.3477, 0.6758], ["O", 0.173, 0.3479, 0.5656], ["O", 0.6967, 0.1751, 0.6186], ["O", 0.8456, 0.6768, 0.5657], ["O", 0.9927, 0.0057, 0.5656], ["Ca", 0.1918, 0.5199, 0.9394], ["O", 0.4868, 0.0074, 0.9685], ["O", 0.3352, 0.1591, 0.5664], ["Ca", 0.339, 0.9617, 0.6954], ["O", 0.9853, 0.7736, 0.9188], ["O", 0.6708, 0.0988, 0.9221], ["O", 0.0056, 0.4931, 0.5667], ["O", 0.1745, 0.0196, 0.7212], ["Ca", 0.6867, 0.5451, 0.5948], ["Ca", 0.0172, 0.6791, 0.5897], ["N", 0.9782, 0.4512, 0.9619], ["O", 0.1564, 0.745, 0.686], ["Nb", 0.5583, 0.9364, 0.7492], ["O", 0.322, 0.2721, 0.67], ["O", 0.493, 0.9847, 0.5661], ["O", 0.8373, 0.3872, 0.912], ["O", 0.6136, 0.1334, 0.7417], ["O", 0.2152, 0.9741, 0.7811], ["O", 0.4973, 0.1726, 0.81], ["O", 0.7837, 0.0959, 0.6665], ["Ca", 0.6862, 0.3521, 0.7192], ["O", 0.9844, 0.0507, 0.6258], ["Ca", 0.1788, 0.1869, 0.9455], ["Ca", 0.6567, 0.1112, 0.8182], ["Ca", 0.4476, 0.1688, 0.7679], ["O", 0.5156, 0.5113, 0.565], ["O", 0.8639, 0.4983, 0.6156], ["Nb", 0.6048, 0.0269, 0.6485], ["Nb", 0.823, 0.3238, 0.5908], ["Ca", 0.7168, 0.5918, 0.6728], ["Ca", 0.577, 0.5911, 0.7295], ["O", 0.6686, 0.8538, 0.7348], ["O", 0.6589, 0.8217, 0.9688], ["O", 0.5053, 0.9061, 0.6797]]}, "definitions": "The barrier for holes is the channel's valence edge less the insulator's, and that for electrons is the insulator's conduction edge less the channel's. By our own rule, the glass's valence edge passes over one filled level for every 20 anions, which in oxides usually puts it 0.2 to 0.7 eV under the highest, and with nitrogen can put it further. Its conduction edge passes over up to as many empty levels that are spread over fewer than ten atoms.", "run_times": ["r²SCAN and HSE06 on the channel's crystal (8 atoms): 8 s on 16 vCPUs (Intel Xeon).", "melt, quench and vibrations of the glass with PET-MAD, 6 runs (112 atoms): 1,343 to 2,165 s each on 4 vCPUs (AMD EPYC, Intel Xeon).", "r²SCAN relaxation of the glass in the DFT code, 6 runs (112 atoms): 249 to 1,914 s each on 16 vCPUs (AMD EPYC, Intel Xeon).", "levels of the glass in the DFT code, once with HSE06 and twice with dielectric-dependent PBE0, 6 runs (112 atoms): 320 to 601 s each on 16 vCPUs (AMD EPYC, Intel Xeon).", "melt and quench of the insulator on the channel with PET-MAD, 10 runs (280 atoms): 1,275 to 2,240 s each on 16 vCPUs (AMD EPYC).", "r²SCAN relaxation of the stack in the DFT code, 10 runs (376 atoms): 302 to 714 s each on 16 vCPUs (AMD EPYC, Intel Xeon)."]}